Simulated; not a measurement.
{"formula": "NpSbBr6", "space_group": "C2", "property": "Bader charges", "method": {"name": "r²SCAN+rVV10, with Bader's analysis of the density", "program": "our DFT code", "known_error": "In our tests on over 100 crystals, our DFT code's and VASP's mean charges of an element differed by 0.01 e in the median, and by about 0.3 e at most, in perchlorates, where our DFT code's match a calculation with all the electrons."}, "notes": ["A Bader charge is not an oxidation state: in a salt it's usually smaller, and in an alloy it also counts how the atoms share the space.", "Our own script averages the atoms' charges, and gives any maximum of the density on a bond between two like atoms of a non-metal or metalloid to those atoms.", "The values leave out spin–orbit coupling.", "The remaining notes are on the crystal's structure and ground state.", "A partly filled 5f shell has several states in r²SCAN, and a calculation can end in one that is up to 0.1 eV per atom above the lowest, with another gap and another ranking of the magnetic orders.", "The ground state's moments on neptunium are the spins alone, without the orbital moments that spin–orbit coupling brings. The real moments on neptunium, and their order, may be quite different, or they may vanish.", "r²SCAN puts the filled 5f levels of neptunium too high and the empty ones too low, so the real gap may be much wider than r²SCAN's, as it was by 1.5 to 2 eV in our tests of three dioxides.", "With spin–orbit coupling a gap in r²SCAN+rVV10 is usually too narrow, so it needn't be nearer the real one than the gap without.", "r²SCAN+rVV10 can choose the wrong magnetic order, or give one to a crystal that really has none."], "caution": "The crystal's structure or ground state is in some doubt; see the notes after the results.", "values": {"mean_charges_e": {"Np": 1.96, "Sb": 1.42, "Br": -0.56}, "mean_basin_volumes_Å3": {"Np": 22.0, "Sb": 20.2, "Br": 39.5}}, "structure": {"cell": {"a": 7.188, "b": 12.534, "c": 6.726, "beta": 110.87}, "sites": [["Np", "2a", 0, 0, 0], ["Sb", "2a", 0, 0.3319, 0], ["Br", "4c", 0.2375, 0.1712, 0.2584], ["Br", "4c", 0.2422, 0.3336, 0.7514], ["Br", "4c", 0.2517, 0.9923, 0.7456]], "relaxed_in": "r²SCAN+rVV10", "starting_structure": "a calculated one from the Open Quantum Materials Database"}, "ground_state": {"method": "r²SCAN+rVV10", "program": "our DFT code", "energy_above_hull_meV_per_atom": 55, "magnetic_order": "antiferromagnetic", "kind_of_order_is_decided_in_this_method": false}, "notes_on_the_results": {"notes": ["The remaining notes are on the crystal's structure and ground state.", "In its magnetic order, a distortion strains the crystal by up to 0.9% and shifts atoms by up to 0.04 Å, which is averaged out in the structure that is given.", "Its orders lie further apart than couplings of spins could put them, mostly by their fillings of the 5f orbitals, so the order is in doubt."]}, "run_times": {"this_property": ["Our DFT code, r²SCAN+rVV10 single point with Bader charges (16 atoms, 80 k-points, spin-polarised): 6.1 min on 16 vCPUs (Intel Xeon)."]}}